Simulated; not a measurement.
{"property": "migration barrier of a dopant or an impurity", "host": "NiSi", "host_structure": "orthorhombic", "guest": "Ag", "defect": "Ag on a site of Ni, paired with a vacancy of Ni", "definition": "The highest point of the lowest path that was found on which the guest can travel without end in at least one direction, counted from the defect's lowest form (a form is a relaxed local minimum). As for diffusion in equilibrium, the path needn't pass through that form, though a guest that starts there has to get out of it first. Only paths on which the vacancy stays within 4.3 Å of the guest's site count, so the path has any way that the vacancy needs round the guest as well as their exchange. At most one host atom may be on a site of another element, and it has to stay near the guest. It leaves out the energy to form the vacancy.", "method": "Plane-wave PAW DFT in our DFT code, on the host's r²SCAN lattice, with the supercell fixed and all atoms free. Forms were relaxed from many starts and joined by climbing-image elastic bands, in r²SCAN at 420 eV, in 96 sites with 2×2×2 k-points. In all it took 40 relaxations and 65 bands in r²SCAN. r²SCAN's barrier is from single points on the deciding structures, at 520 eV with 4×4×4 k-points. It has no spin polarisation. There is no zero-point, thermal, spin–orbit or added dispersion term.", "known_errors": "r²SCAN missed 10 measured activation energies of solutes in Cu and Al by 0.23 eV on average (at worst 0.56 too low). No other host was checked. The search can miss a lower form or path. A second one, with other random starts and twice the effort, moved 3 of 97 barriers by over 0.1 eV. VASP, on the same structures, came within 0.02 eV of 18 r²SCAN barriers of closed-shell defects in hosts with a gap, on average, and 0.11 at worst.", "migration_barrier_eV": {"r2SCAN": 2.62}, "r2SCAN_barrier_is_for_travel": "in all three dimensions, to within about 0.05 eV", "highest_hop_in_which_the_guest_moves": {"top_over_the_lowest_form_eV": {"r2SCAN": 1.23}, "top_over_its_own_lower_end_in_r2SCAN_as_relaxed_eV": 1.08}, "directions": {"about": "These are r²SCAN's as relaxed, and those by extent count from form A. Directions and planes are in the conventional cell, and stand for their equivalents, which together may span more dimensions than one path does. All but the lowest had a lighter search, and so are upper bounds.", "r2SCAN_barriers_by_extent_of_travel_eV": {"along [0 1 0]": 2.59, "in all three dimensions": 2.62}}, "path": {"about": "Structures and energies here are r²SCAN's as relaxed, before the final single points, and energies count from form A. A letter stands for all of a form's copies by symmetry, and a hop may be taken either way. Up to five of the lowest forms are listed, with those on the path. Other atoms than those named may lie well off their sites.", "forms": {"A": {"r2SCAN_energy_eV": 0.0, "is": "Ag on a site of Ni, with a site of Ni empty 4.2 Å from its own. Nearest to the guest are 6 Si at 2.42 to 2.58 Å and 4 Ni at 2.63 to 2.80 Å."}, "B": {"r2SCAN_energy_eV": 0.05, "is": "Ag on a site of Ni, with a site of Ni empty 3.9 Å from its own. Nearest to the guest are 6 Si at 2.41 to 2.62 Å and 4 Ni at 2.65 to 2.73 Å."}, "C": {"r2SCAN_energy_eV": 0.07, "is": "Ag on a site of Ni, with a site of Ni empty 4.2 Å from its own. Nearest to the guest are 6 Si at 2.46 to 2.62 Å and 4 Ni at 2.65 to 2.72 Å."}, "D": {"r2SCAN_energy_eV": 0.11, "is": "Ag on a site of Ni, with a site of Ni empty 4.1 Å from its own. Nearest to the guest are 6 Si at 2.42 to 2.69 Å and 4 Ni at 2.64 to 2.73 Å."}, "E": {"r2SCAN_energy_eV": 0.12, "is": "Ag on a site of Ni, with a site of Ni empty 4.3 Å from its own. Nearest to the guest are 6 Si at 2.43 to 2.56 Å and 4 Ni at 2.66 to 2.72 Å."}, "F": {"r2SCAN_energy_eV": 0.13, "is": "Ag on a site of Ni, with a site of Ni empty 2.7 Å from its own. Nearest to the guest are 6 Si at 2.42 to 2.60 Å and 3 Ni at 2.65 to 2.67 Å."}, "G": {"r2SCAN_energy_eV": 0.18, "is": "Ag on a site of Ni, with a site of Ni empty 2.6 Å from its own. Nearest to the guest are 6 Si at 2.40 to 2.55 Å and 3 Ni at 2.70 to 2.72 Å."}, "H": {"r2SCAN_energy_eV": 0.21, "is": "Ag on a site of Ni, with a site of Ni empty 3.4 Å from its own. Nearest to the guest are 6 Si at 2.42 to 2.58 Å and 4 Ni at 2.64 to 2.76 Å."}}, "hops": [{"hop": 1, "between": ["G", "A"], "largest_moves": "Ni by 2.8 Å", "r2SCAN_energies_along_it_eV": [0.18, 0.58, 1.49, 2.23, 1.96, 1.63, 0.89, 0.17, 0.0]}, {"hop": 2, "between": ["A", "E"], "largest_moves": "Ni by 2.8 Å", "r2SCAN_energies_along_it_eV": [0.0, 0.38, 1.5, 2.24, 2.06, 2.01, 1.78, 0.57, 0.12]}, {"hop": 3, "between": ["H", "E"], "largest_moves": "Ni by 2.7 Å", "r2SCAN_energies_along_it_eV": [0.21, 0.55, 1.24, 2.22, 2.51, 2.6, 2.47, 1.95, 1.0, 0.4, 0.12], "is_the_highest": true}, {"hop": 4, "between": ["F", "H"], "largest_moves": "Ni by 2.7 Å", "r2SCAN_energies_along_it_eV": [0.13, 0.4, 1.13, 1.76, 2.01, 1.69, 0.9, 0.42, 0.22]}, {"hop": 5, "between": ["F", "F"], "largest_moves": "Ag by 2.5 Å", "r2SCAN_energies_along_it_eV": [0.13, 0.34, 0.94, 1.21, 1.02, 0.61, 0.25, 0.13]}], "a_sequence_of_hops_that_repeats": [1, 1, 2, 3, 4, 5, 4, 3, 2], "at_the_highest_saddle": "Nearest to the guest are 6 Si at 2.43 to 2.61 Å and 4 Ni at 2.63 to 2.82 Å.", "r2SCAN_top_of_the_lowest_path_found_that_passes_through_A_as_relaxed_eV": 2.6}, "r2SCAN_as_relaxed_by_sites_in_the_supercell_eV": {"96": 2.59}, "structures": {"about": "The cells are the host's r²SCAN ones. The atoms are those within 4.5 Å of the guest, in Å from it, as r²SCAN relaxed them. The saddle needn't lie beside the lowest form.", "space_group": "Pnma (62)", "conventional_cell_ang": [[5.101, 0.0, 0.0], [0.0, 3.352, 0.0], [0.0, 0.0, 5.566]], "supercell_ang": [[0.0, 0.0, -11.131], [0.0, -10.057, -5.566], [-10.202, 0.0, -5.566]], "lowest_form": ["Ag 0.00 0.00 0.00", "Si -1.76 -0.11 -1.66", "Si -0.96 -1.84 1.35", "Si 1.72 1.67 -0.65", "Si 1.00 -0.11 2.35", "Si 1.69 -1.84 -0.64", "Si -1.26 1.67 1.52", "Ni -2.54 -0.14 0.66", "Ni 2.58 -0.10 0.67", "Ni -0.05 1.61 -2.15", "Ni -0.05 -1.78 -2.16", "Ni 0.00 3.17 0.02", "Ni 0.04 -3.43 -0.01", "Si 0.91 -0.10 -3.39", "Si 3.44 -0.10 -1.53", "Ni -0.04 1.59 3.47", "Si -3.45 1.59 -0.56", "Ni -0.05 -1.80 3.49", "Si -3.47 -1.80 -0.63", "Si -1.65 3.27 -1.53", "Si 0.89 3.24 2.19", "Ni 2.52 1.61 2.78", "Ni 2.52 1.59 -2.81", "Si -1.64 -3.47 -1.54", "Ni -2.61 1.62 -2.81", "Ni 2.51 -1.79 -2.81", "Ni 2.53 -1.81 2.78", "Si 0.91 -3.45 2.19", "Ni -2.62 -1.72 2.82", "Ni 2.59 3.28 0.68", "Ni -2.54 3.34 0.65", "Ni -2.61 -1.83 -2.83", "Ni -2.53 -3.44 0.67", "Si -1.66 0.00 4.00", "Ni 2.60 -3.47 0.67"], "highest_saddle": ["Ag 0.00 0.00 0.00", "Si -1.77 0.19 -1.64", "Si 1.71 -1.62 -0.66", "Si -0.98 1.85 1.30", "Si 0.99 0.17 2.34", "Si -1.28 -1.94 1.15", "Si 1.70 1.87 -0.66", "Ni -2.56 0.02 0.62", "Ni -0.02 -1.43 -2.24", "Ni 2.58 0.16 0.66", "Ni -0.04 1.82 -2.16", "Ni 0.05 3.44 -0.04", "Si 0.92 0.20 -3.47", "Ni -0.09 -1.56 3.38", "Si 3.44 0.13 -1.54", "Si -3.24 -1.84 -0.66", "Si 0.87 -3.20 2.09", "Ni -0.04 1.88 3.46", "Ni -1.53 -3.63 -0.36", "Si -3.49 1.77 -0.59", "Ni 2.49 -1.56 2.73", "Ni 2.51 -1.54 -2.84", "Si -1.65 3.45 -1.49", "Ni -2.64 -1.51 2.85", "Ni 2.53 1.85 2.76", "Ni 2.58 -3.23 0.65", "Si 0.92 3.48 2.14", "Ni -2.65 -1.38 -2.95", "Ni 2.52 1.82 -2.83", "Ni -2.65 1.82 2.76", "Si -1.48 -3.16 -2.47", "Ni -2.63 1.90 -2.84", "Ni -2.55 3.45 0.66", "Si -1.67 0.18 4.01", "Ni 2.60 3.53 0.64"]}, "warnings_in_any_run_including_those_set_aside": {"cutoff_below_recommended": "The cutoff of 420 eV is below the recommended 500 eV.", "neb_end_point": "The last end point is at least 0.499 eV higher than another geometry on the same side of the energy maximum, so the barrier from this end point is underestimated.", "barrier_in_doubt": "The path is highest at an end point, so it has no barrier, to the accuracy of force_tolerance."}, "run_times": ["a stretch of the search, which is many r²SCAN relaxations and elastic bands, in our DFT code, 6 runs (95 atoms): 2,620 to 6,405 s each on 16 vCPUs (AMD EPYC, Intel Xeon).", "r²SCAN single point, at the higher cutoff and on the finer mesh, in our DFT code, 10 runs (95 atoms): 134 to 242 s each on 16 vCPUs (AMD EPYC)."]}